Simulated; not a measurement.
{"formula": "La5AsTe4", "space_group": "I4/mmm", "property": "orbital make-up of the electronic states", "method": {"name": "r²SCAN+rVV10, with Löwdin's projections of the states", "program": "our DFT code", "known_error": "In our tests on 61 crystals, our DFT code and VASP agreed within 0.05 eV on a centre and 1 point on a share nine times in ten, but another choice of orbitals often changes a share by 10 to 60% of itself, and typically moves a centre by 0.1 eV, or by 0.3 for an early metal's d and 0.7 for a metal's p."}, "notes": ["Our DFT code projects the states on free atoms' orbitals, made orthogonal by Löwdin's method, and our own script averages over energy, so counts and shares are approximate.", "A shell's centre is the mean energy of the middle 80% of its filled states, over all its element's atoms, and its marks are the means around their 10% and 90% points. Its count includes its share of the bonds, so a formally empty shell has one too.", "Energies are from the Fermi level, and states are counted down to −12 eV, or −17 for La 5d, As 4s, As 4p, Te 5s and Te 5p. A shell may have gaps between its marks, so its centre is a mean and needn't be a level. Weight in a distant band can pull a mark far out, and the centre too.", "Densities of states are of both spins, and are converged to about 5%, except beside narrow peaks and in dips. Those at the Fermi level are averaged over about 0.1 eV, so beside a steep edge they take in its tail.", "The rest of the states lies in shells that aren't named, such as most elements' outer s, or in no orbital, as between the atoms. Most metals' empty p shells aren't projected on, so their neighbours' counts and shares take in part of that weight.", "The d shell of La is wide enough to take in part of the neighbours' states, so its weight in the filled states and at the Fermi level can be too high.", "The f shell of La is empty in the free atom, so its count is mixed in from other states, and its weight in the filled states and at the Fermi level depends much on the projection.", "These states are calculated without spin–orbit coupling, which would split Te 5p."], "values": {"filled_shells": {"La 5d": {"electrons_per_atom": 2.1, "centre_eV": null, "lower_mark_eV": null, "upper_mark_eV": -0.3}, "La 4f": {"electrons_per_atom": 0.2, "centre_eV": -2.07, "lower_mark_eV": -4.2, "upper_mark_eV": -0.1}, "As 4s": {"electrons_per_atom": 1.5, "centre_eV": -10.54, "lower_mark_eV": -10.7, "upper_mark_eV": -10.4}, "As 4p": {"electrons_per_atom": 3.8, "centre_eV": -2.58, "lower_mark_eV": -3.4, "upper_mark_eV": -2.1}, "Te 5s": {"electrons_per_atom": 1.6, "centre_eV": -12.2, "lower_mark_eV": -12.5, "upper_mark_eV": -12.0}, "Te 5p": {"electrons_per_atom": 4.4, "centre_eV": -3.95, "lower_mark_eV": null, "upper_mark_eV": -3.2}}, "states_at_the_fermi_level_per_eV_per_atom": 0.57, "mean_states_per_eV_per_atom_in_ranges_from_the_fermi_level": {"−1.5 to 0 eV": 0.27, "−0.3 to 0 eV": 0.48, "0 to 0.3 eV": 0.64, "0 to 1.5 eV": 2.01}, "shares_at_the_fermi_level_percent": {"La 5d": 72, "La 4f": 15, "Te 5p": 5, "As 4p": 1, "the rest": 6}, "states_at_the_fermi_level_per_eV_per_atom_of_its_element": {"La 5d": 0.83, "La 4f": 0.18, "As 4s": 0.002, "As 4p": 0.065, "Te 5s": 0.004, "Te 5p": 0.071}}, "structure": {"cell": {"a": 4.52, "c": 32.171}, "sites": [["La", "2a", 0, 0, 0], ["La", "4e", 0, 0, 0.2034], ["La", "4e", 0, 0, 0.4073], ["As", "2b", 0, 0, 0.5], ["Te", "4e", 0, 0, 0.101], ["Te", "4e", 0, 0, 0.3042]], "relaxed_in": "r²SCAN+rVV10", "starting_structure": "a calculated one from the Alexandria database"}, "ground_state": {"method": "r²SCAN+rVV10", "program": "our DFT code", "energy_above_hull_meV_per_atom": 22, "magnetic_order": "none"}, "notes_on_the_results": {"notes": ["Part of La 5d lies far down, among the s bands, which pull its lower mark down to −8.4 eV, and can pull its centre too, which comes out at −2.97 eV, so neither is given as a value.", "Part of Te 5p lies far down, among the s bands, which pull its lower mark down to −4.9 eV, so that isn't given as a value.", "Within 1.5 eV of the Fermi level the density of states, per eV and atom and averaged over about 0.1 eV, is highest (9.92) at the upper end of that range. Within 1.5 eV of the Fermi level it is lowest (0.016) at the lower end of that range."]}, "run_times": {"this_property": ["Our DFT code, r²SCAN+rVV10 single point with density of states (10 atoms, 8×8×8 k-mesh, 15×15×15 k-mesh for the density of states): 60 s on 16 vCPUs (AMD EPYC)."]}}